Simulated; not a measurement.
{"formula": "Hf2Pd3Pt", "space_group": "P4mm", "property": "relaxed structure and formation energy", "method": {"name": "r²SCAN", "program": "dft", "known_error": "On alloys and other crystals with few anions or none in our tests, it missed measured formation enthalpies by 0.05 eV per atom and volumes by 1.5% on average. Its competing phases and elements may have used any of our builds. Put on one zero, their energies agreed within 0.13 meV per atom in nine of ten, but about one magnetic run in fifty ended in another state."}, "notes": ["A learned potential took the relaxation's first steps, and DFT finished it. No distortion of lower symmetry was looked for, except any that an order of spins or orbitals brings, so the crystal may be unstable against one.", "The values with spin–orbit coupling rest on a further run, with no atom moved. All the others leave it out.", "The hull is built from a list of measured and predicted phases of these elements, in the same method. Most of those were relaxed by a learned potential and then loosely by DFT, which in a few left the potential's cell as it was.", "In our tests the cohesive energies of 22 transition metals missed by 0.4 eV per atom on average, and a compound carries its elements' errors in proportion.", "The states at the Fermi level are averaged over about 0.1 eV.", "A label such as Hf1 counts that element's sites, in the structure's order.", "The formation energy is relative to hcp Hf, fcc Pd (ferromagnetic in r²SCAN, unlike the real metal; the moments lower that metal by about 10 meV per Pd atom) and fcc Pt.", "Our list of phases has no other structure of this formula, so none was compared."], "values": {"formation_energy_eV_per_atom": -0.909, "energy_above_hull_meV_per_atom": 86, "cohesive_energy_eV_per_atom": 6.03, "band_gap_eV": 0.0, "states_at_fermi_level_per_eV_per_atom": 0.57, "unenhanced_sommerfeld_coefficient_mJ_per_K2_per_mol_of_atoms": 1.33, "density_g_per_cm3": 14.25, "volume_Å3_per_atom": 16.92, "magnetic_order": "none", "formation_energy_with_spin_orbit_eV_per_atom": -0.901, "band_gap_with_spin_orbit_eV": 0.0, "states_at_fermi_level_with_spin_orbit_per_eV_per_atom": 0.57, "dimensions_of_bonding": 3, "is_polar": true, "nearest_neighbours_Å": {"Hf–Pt": 2.77, "Hf–Pd": 2.78, "Pd–Pd": 2.79, "Pd–Pt": 2.82}, "neighbours": {"Hf1": "4 Pt at 2.77 Å, 6 Pd (4 at 2.83, 1 at 2.94 and 1 at 2.98 Å) and 4 Hf at 3.41 Å", "Hf2": "9 Pd (4 at 2.78, 4 at 2.80 and 1 at 2.91 Å), 1 Pt at 2.97 Å and 4 Hf at 3.41 Å", "Pd1": "5 Hf (4 at 2.78 and 1 at 2.94 Å), 1 Pd at 2.79 Å and 4 Pt at 2.89 Å", "Pd2": "5 Pd (1 at 2.79 and 4 at 2.85 Å) and 5 Hf (4 at 2.80 and 1 at 2.98 Å)", "Pd3": "1 Pt at 2.82 Å, 5 Hf (4 at 2.83 and 1 at 2.91 Å) and 4 Pd at 2.85 Å", "Pt": "5 Hf (4 at 2.77 and 1 at 2.97 Å) and 5 Pd (1 at 2.82 and 4 at 2.89 Å)"}, "shortest_distances_of_other_pairs_Å": {"Pt–Pt": 3.41}, "lowest_mixture_of_other_formulas": [{"formula": "HfPd3", "space_group": "P6_3/mmc", "share_of_atoms": 0.667, "formation_energy_eV_per_atom": -0.881, "structure_is_from": "the Materials Project"}, {"formula": "HfPt", "space_group": "Cmcm", "share_of_atoms": 0.333, "formation_energy_eV_per_atom": -1.221, "structure_is_from": "the Materials Project"}], "energy_above_that_mixture_meV_per_atom": 86}, "structure": {"cell": {"a": 3.415, "c": 8.707}, "sites": [["Hf", "1a", 0, 0, 0], ["Hf", "1b", 0.5, 0.5, 0.4964], ["Pd", "1a", 0, 0, 0.3382], ["Pd", "1a", 0, 0, 0.6582], ["Pd", "1b", 0.5, 0.5, 0.8312], ["Pt", "1b", 0.5, 0.5, 0.1551]], "relaxed_in": "r²SCAN", "before_relaxation": {"source": "a calculated one from the Open Quantum Materials Database", "space_group": "P4mm", "cell": {"a": 3.431, "c": 8.732}, "sites": [["Hf", "1a", 0, 0, 0], ["Hf", "1b", 0.5, 0.5, 0.4951], ["Pd", "1a", 0, 0, 0.337], ["Pd", "1a", 0, 0, 0.6569], ["Pd", "1b", 0.5, 0.5, 0.8313], ["Pt", "1b", 0.5, 0.5, 0.1542]]}}, "notes_on_the_results": {"notes": ["No lower state came from starting with parallel or opposed spins."]}, "run_times": {"relaxation_and_ground_state": ["The learned potential PET-MAD, first guess at the structure, which DFT may not use (6 atoms): 13 s on 4 vCPUs (AMD EPYC).", "r²SCAN single point, 12 runs: from 6 s (6 atoms, 324 k-points, light settings) to 27 s (12 atoms, 150 k-points, spin-polarised, light settings) on 4 vCPUs, summing to 2.9 min.", "r²SCAN single point (12 atoms, 192 k-points, spin-polarised, light settings): 21 s on 16 vCPUs (AMD EPYC).", "r²SCAN relaxation (6 atoms, 384 k-points, 4 steps): 25 s on 4 vCPUs (Intel Xeon).", "r²SCAN single point with band energies (6 atoms, 432 k-points, bands at 205 k-points): 19 s on 4 vCPUs (AMD EPYC).", "r²SCAN single point with density of states (6 atoms, 216 k-points, 1,728-point k-mesh for the density of states): 22 s on 4 vCPUs (Intel Xeon).", "r²SCAN+SOC single point with density of states (6 atoms, 216 k-points, 1,728-point k-mesh for the density of states): 21 s on 16 vCPUs (AMD EPYC).", "Together these used 28 vCPU-minutes."]}}